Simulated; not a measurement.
{"formula": "Mn3OF5", "space_group": "P1", "property": "refractive index and optical absorption", "method": {"name": "r²SCAN+U by independent particles, moved to HSE06's gap, without excitons, local fields, phonons or spin–orbit coupling", "program": "dft", "known_error": "We have no test on magnets, and in our tests on 54 other crystals with direct gaps over 1.2 eV, it missed the refractive index measured below the gap by 3% on average."}, "notes": ["The onsets share the error of HSE06's gap. In our tests on 44 magnetic insulators of 3d metals, HSE06 missed the measured gap, mostly an edge of absorption, by 0.7 eV on average, and was usually too wide.", "The remaining notes are on the crystal's structure and ground state.", "In our tests on five chlorides and bromides, the gap in r²SCAN with a U was up to 1.5 eV too narrow. We have tested no fluoride, whose gap may be several eV too narrow.", "r²SCAN+U can choose the wrong magnetic order, or give one to a crystal that really has none."], "caution": "Some of these results are doubtful; see the notes after them.", "structure": {"cell": {"a": 5.748, "b": 5.791, "c": 7.436, "alpha": 73.98, "beta": 74.02, "gamma": 72.06}, "sites": [["Mn", "1a", 0, 0, 0], ["Mn", "1a", 0.0036, 0.9844, 0.4759], ["Mn", "1a", 0.2966, 0.3056, 0.1489], ["Mn", "1a", 0.3237, 0.311, 0.6683], ["Mn", "1a", 0.6621, 0.6473, 0.8211], ["Mn", "1a", 0.6811, 0.6012, 0.3115], ["O", "1a", 0.22, 0.2327, 0.953], ["O", "1a", 0.975, 0.2965, 0.3162], ["F", "1a", 0.0357, 0.6481, 0.6393], ["F", "1a", 0.0806, 0.0896, 0.6806], ["F", "1a", 0.3006, 0.6809, 0.9925], ["F", "1a", 0.3724, 0.9094, 0.3236], ["F", "1a", 0.4079, 0.3904, 0.3519], ["F", "1a", 0.5809, 0.5278, 0.6117], ["F", "1a", 0.6341, 0.008, 0.6438], ["F", "1a", 0.6572, 0.282, 0.0066], ["F", "1a", 0.7813, 0.7455, 0.021], ["F", "1a", 0.8992, 0.8517, 0.3]], "relaxed_in": "r²SCAN+U (U = 1.7 eV on Mn)", "starting_structure": "a calculated one from the Materials Project"}, "values": {"refractive_index_at_long_wavelengths": 1.88, "electronic_permittivity": 3.56, "refractive_index_at_589_nm": 2.24, "refractive_index_at_589_nm_by_polarisation": {"at 12° from a": 1.81, "at 9° from c": 1.88, "nearly perpendicular to the ac plane": 3.02}, "birefringence_at_long_wavelengths": 0.26, "birefringence_at_589_nm": 1.21, "abbe_number": null, "onset_of_direct_absorption_at_1_per_μm_eV": 1.77, "onset_above_band_gap_eV": 0.06, "onset_of_direct_absorption_at_10_per_μm_eV": 1.97, "direct_absorption_at_589_nm_per_μm": 13, "efficiency_of_an_ideal_solar_cell_0.5_μm_thick_by_direct_absorption_percent": 26.4}, "ground_state": {"method": "r²SCAN+U", "program": "dft", "energy_above_hull_meV_per_atom": 36, "magnetic_order": "antiferromagnetic", "kind_of_order_is_decided_in_this_method": false}, "notes_on_the_results": {"notes": ["Every transition is moved up by 1.06 eV, which makes the least direct gap 1.77 eV, as in HSE06. The band gap in HSE06 is 1.71 eV, and without phonons nothing is absorbed between the two.", "The transition across r²SCAN+U's least direct gap is weak: its Kane energy 2|p|²/m is 0.06 eV, as a mean over polarisations. No transition at that point up to 3.0 eV higher has a mean Kane energy of 1 eV.", "Some polarisation reaches 1 per μm at 1.77 eV, and at 1.85 eV all of them do, a spread of 0.08 eV. The first polarisation lies at 52° from a and the last at 34° from a, 86° apart.", "Up to 9 eV, the mean ε₂, smoothed by 0.1 eV, has peaks of 3.0 at 2.1 eV, 3.5 at 2.7 eV, 0.78 at 4.8 eV and 1.4 at 7.3 eV.", "Light of 589 nm lies above the direct gap, so the index there is the real part of a complex one, which we haven't tested and which can change fast with the wavelength. The mean index doesn't rise from 656 nm to 486, where it is 2.31 and 2.16, so it has no Abbe number.", "The mean indices, the absorption, its onsets and the efficiency are from n and k averaged over the three principal polarisations, whose permittivities are the eigenvalues of the complex tensor. The electronic permittivity is the mean of those eigenvalues in the static limit, and so needn't be the mean index squared. At 589 nm the three polarisations have indices of 1.81, 1.91 and 3.01, and coefficients 4πk/λ of 1.9, 8.8 and 27 per μm. The principal polarisations aren't all linear here, so their indices differ from those of linear ones, which give the birefringence. The onsets that are given for single polarisations are for linear ones, which needn't be these. Where the polarisations differ much, a real film or powder can be far from their mean, depending on its grains' size and orientation.", "Sunlight (AM1.5G) offers 22.3 mA/cm² above the band gap of 1.71 eV, of which a film 500 nm thick on a mirror, with no reflection at its front, absorbs 20.4 by direct transitions. With only the radiative loss of a perfect absorber with that gap, a film's efficiency would be 26.4%. That is as uncertain as the absorption near the edge.", "The shift exceeds the gap that it corrects, so the strength of the absorption near the edge is uncertain. Where that absorption is strong, the index is uncertain too, even at long wavelengths. In a magnet one shift for all transitions is crude, and those within an ion's own shell, which colour many such crystals, are missing.", "The remaining notes are on the crystal's structure and ground state.", "Another structure of this formula, one from the Materials Project in space group C2/m, lies 15 meV per atom below the crystal."]}, "run_times": {"this_property": ["HSE06 single point with band energies (36 atoms, 20 k-points, bands at 7 k-points, spin-polarised): 2.9 min on 32 vCPUs (Intel Xeon).", "r²SCAN+U single point with independent-particle optics (36 atoms, 105 k-points, 331 bands, k·p interpolation between the k-points, spin-polarised): 8.6 min on 16 vCPUs (Intel Xeon).", "r²SCAN+U single point with independent-particle optics (36 atoms, 105 k-points, 1 k-point for the optics, 105 empty bands, spin-polarised): 8.9 min on 16 vCPUs (Intel Xeon).", "Together these used 6.2 vCPU-hours."]}}